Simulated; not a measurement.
{"formula": "HgCdRe2O8", "space_group": "C2/m", "property": "spin–orbit splittings at the band edges", "method": {"name": "r²SCAN with spin–orbit coupling", "program": "dft", "known_error": "In our tests on 11 semiconductors with no atom heavier than tellurium, r²SCAN's split-off energies were typically 5% under the measured ones (in Carrier and Wei, arXiv:cond-mat/0403409), while its gaps are usually too narrow, and its spin splittings have had only one test against measurement (Sakano et al., arXiv:1205.3005)."}, "notes": ["The bands, and so the gap, were made self-consistent with spin–orbit coupling, with no atom moved.", "The crystal has an inversion, which with time reversal keeps every level twofold, so no band's spins are split.", "Coordinates of k are in the reciprocal axes of the conventional cell.", "The remaining notes are on the crystal's structure and ground state.", "The gap in r²SCAN+rVV10 is typically 20 to 30% too narrow, by our tests."], "caution": "The crystal's structure or ground state is in some doubt; see the notes after the results.", "structure": {"cell": {"a": 10.558, "b": 6.247, "c": 7.625, "beta": 119.53}, "sites": [["Hg", "2a", 0, 0, 0], ["Cd", "2d", 0, 0.5, 0.5], ["Re", "4i", 0.2467, 0, 0.7518], ["O", "4i", 0.3657, 0, 1.0041], ["O", "4i", 0.3413, 0, 0.6196], ["O", "8j", 0.1387, 0.227, 0.691]], "relaxed_in": "r²SCAN+rVV10", "starting_structure": "a calculated one from the Alexandria database"}, "values": {"r²SCAN_gap_without_the_coupling_eV": 3.09, "r²SCAN_gap_with_the_coupling_eV": 3.01, "valence_top_at": "near k = (0, 0.61, 0)", "conduction_bottom_at": "zone-boundary point k = (1, 0, 0)", "valence_spin_splitting_meV": 0, "valence_spin_splitting_coefficient_α_eV_Å": 0, "conduction_spin_splitting_meV": 0, "conduction_spin_splitting_coefficient_α_eV_Å": 0}, "ground_state": {"method": "r²SCAN+rVV10", "program": "dft", "energy_above_hull_meV_per_atom": 47, "magnetic_order": "none"}, "notes_on_the_results": {"notes": ["Without the coupling, neither edge is a threefold level that lies clear of the other bands, so no split-off energy is given.", "The remaining notes are on the crystal's structure and ground state.", "The crystal's relaxation moved far from the starting structure."]}, "run_times": {"this_property": ["r²SCAN single point, 2 runs (12 atoms): 11 s (45 k-points) and 30 s (180 k-points) on 4 vCPUs (Intel Xeon).", "r²SCAN single point with band energies (12 atoms, 45 k-points, bands at 99 k-points): 8 s on 16 vCPUs (Intel Xeon).", "r²SCAN single point with band energies, 2 runs (12 atoms, 45 k-points): 15 s (bands at 15 k-points) and 16 s (bands at 45 k-points) on 4 vCPUs (Intel Xeon).", "r²SCAN+SOC single point with band energies (12 atoms, 45 k-points, with a search for the band edges over many further k-points): 24 s on 16 vCPUs (Intel Xeon).", "Together these used 13 vCPU-minutes."]}}